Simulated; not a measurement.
{"material": "LaCu₂ on CdZnTe₂(001)", "family": "metallic compounds on III–V and II–VI semiconductors", "design": {"semiconductor": "CdZnTe2", "face": "(001)", "contact": "LaCu2"}, "name": "LaCu₂ on CdZnTe₂(001)", "semiconductor": "CdZnTe2", "semiconductor_face": "(001)", "contact": "LaCu2", "contact_structure": "relaxed from COD 1524225", "contact_space_group": "P6/mmm", "spin": "none, so any magnetic order is left out", "terminating_element": null, "segregated_element": null, "method": "Periodic cells of alternating semiconductor and contact, each with two interfaces and its own orientation of the contact, which takes the strain. The learned potential PET-MAD chose each cell's endings and arrangement. Our DFT code then relaxed all but the semiconductor's middle in r²SCAN (PAW, 480 eV). A barrier joins r²SCAN's Fermi level to the bulk's HSE06 band edges through the electrostatic potential in that middle, with spin–orbit coupling in the valence edge. It and the interface energy are means of the cell's two interfaces. The interface energy is against the bulk semiconductor and the strained contact, whose strain energy is the learned potential's, at the chemical potentials given, which are in the middle of any range that is left free, and against the pure element for any added atoms. That with no reservoir has each cell at the potentials that favour it least, of those that the two crystals allow with the difference between the two mixed elements held as given. A relaxation has settled once its forces are under 0.12 eV/Å and the next step promises under 0.03 eV, or once they are under 0.35 eV/Å and two steps have gained under 0.03 eV.", "check_against_measurements": {"summary": "This method failed its comparison with measurements on such contacts. Against 47 published barriers of cleanly laid contacts on III–V crystals, nearly all pure metals and two on an antimony-covered face, it was 0.30 eV off (root mean square), and 0.19 eV too low on average. The difference between two contacts on one crystal was 0.22 eV off, which is worse than the 0.17 eV of predicting none, though the difference between two semiconductors under one metal did beat that. These compounds, the ordered alloys and interface energies are unchecked. So these values are this method's, and aren't known to be a real contact's.", "properties": {}}, "notes": ["every interface is clean and at 0 K; the search lets the outer 3 to 4 Å of each crystal mix, which for a reactive metal can take up most or all of the contact, as that may be only 11 Å thick", "the search is short and can miss the lowest arrangement, and the barriers have no image lowering or band bending", "the k-mesh is shifted to leave out the zone's centre, so states at a band's very edge aren't sampled; a negative barrier means that the Fermi level lies in the band, and its size is rough", "VASP supplied the band edges' small steps from the k-mesh to the true extrema, and the spin–orbit shift", "the two mixed elements' chemical potentials differ as the energies of formation of CdTe and ZnTe do, or as nearly as the contact allows", "CdZnTe₂ is an ordered crystal, which stands for the alloy with equal parts", "a parent compound's calculated gap is 0.2 to 0.4 eV too narrow, so this crystal's is probably narrower than the real alloy's", "the comparison with measurements above has no II–VI crystal; in a separate one, electron barriers on ZnS, ZnTe and CdTe were nearly 0.4 eV too low"], "caution": "Some of these results are doubtful; see the notes after them.", "electron_barrier_eV": 0.14, "hole_barrier_eV": 1.34, "hse06_band_gap_eV": 1.48, "interface_energy_J_per_m2": -0.98, "interface_energy_with_no_reservoir_J_per_m2": -0.59, "values_are": "means over the cells", "cells_without_a_result": 0, "barrier_standard_error_eV": 0.15, "barrier_standard_error_is": "from these cells' scatter", "chemical_potentials_against_the_elements_eV": {"Cd": -0.56, "Zn": -0.56, "Te": -0.56, "La": -0.3, "Cu": -0.15}, "cells": [{"contact_face": "(10-11)", "contact_strains_percent": [6.6, -2.6], "area_angstrom2": 119.8, "formula": "Cd24Cu49La32Te55Zn24", "electron_barrier_eV": -0.01, "hole_barrier_eV": 1.48, "interface_energy_J_per_m2": -0.94, "rough_electron_barriers_at_the_semiconductors_upper_and_lower_faces_from_the_field_in_its_middle_eV": [-0.17, 0.15], "depth_of_the_deepest_atom_whose_bonding_differs_from_the_bulks_angstrom": 3.7, "k_mesh": [4, 2, 1], "largest_force_eV_per_angstrom": 0.058, "relaxation_settled": true, "thickest_mixed_layer_angstrom": 3.9, "contact_atoms": 81, "contact_atoms_over_3.6_angstrom_from_the_semiconductors": 47, "structure_from_the_learned_potential": {"lattice_angstrom": [[8.936, 0.0, 0.0], [0.0, 13.403, 0.0], [2.552, 3.809, 41.688]], "species": ["Cu", "Cu", "Cu", "Cu", "Cu", "La", "La", "La", "La", "La", "Cu", "Cu", "Cu", "Cu", "Cu", "Cu", "Cu", "Cu", "Cu", "Te", "Cu", "La", "La", "La", "La", "Te", "Te", "Te", "Cd", "Te", "Te", "La", "La", "Cd", "Cd", "Cd", "Cd", "La", "Cd", "Te", "Te", "Te", "Te", "Te", "Te", "Zn", "Zn", "Zn", "Zn", "Zn", "Zn", "Te", "Te", "Te", "Te", "Te", "Te", "Cd", "Cd", "Cd", "Cd", "Cd", "Cd", "Te", "Te", "Te", "Te", "Te", "Te", "Zn", "Zn", "Zn", "Zn", "Zn", "Zn", "Te", "Te", "Te", "Te", "Te", "Te", "Cd", "Cd", "Cd", "Cd", "Cd", "Cd", "Te", "Te", "Te", "Te", "Te", "Te", "Zn", "Zn", "Zn", "Zn", "Zn", "Zn", "Te", "Te", "Te", "Te", "Te", "Te", "Cd", "Cd", "Cd", "Cd", "Cd", "Cd", "Te", "Te", "Te", "Te", "Te", "Te", "Zn", "Zn", "Zn", "Zn", "Zn", "Zn", "Te", "La", "La", "La", "La", "Te", "Te", "Te", "Te", "La", "Te", "Te", "La", "Cu", "Cu", "Cu", "Cu", "Cu", "Cu", "Cu", "Cu", "La", "La", "La", "La", "Cu", "Cu", "Cu", "Cu", "Cu", "Cu", "Cu", "Cu", "Cu", "Cu", "Cu", "La", "La", "La", "La", "La", "Cu", "Cu", "Cu", "Cu", "Cu", "Cu", "Cu", "Cu", "Cu", "Cu", "La", "La", "La", "La", "La", "Cu", "Cu", "Cu", "Cu", "Cu"], "cartesian_positions_angstrom": [[5.932, 7.211, -17.73], [0.516, 4.522, -17.651], [2.342, 9.812, -17.569], [4.141, 1.759, -17.478], [7.72, 12.524, -17.51], [2.524, 6.84, -17.241], [6.158, 4.26, -17.173], [0.809, 1.396, -17.026], [4.459, 12.08, -17.05], [7.89, 9.501, -17.066], [2.772, 3.693, -16.83], [4.665, 9.071, -16.711], [1.094, 11.823, -16.648], [8.166, 6.508, -16.791], [6.488, 1.157, -16.62], [6.372, 7.524, -15.317], [2.254, 12.999, -14.882], [0.122, 7.663, -14.866], [7.455, 2.493, -14.863], [3.868, 5.032, -14.852], [5.791, 10.059, -14.774], [0.623, 4.671, -14.745], [4.433, 1.926, -14.568], [2.477, 10.024, -14.57], [7.796, 12.915, -14.4], [8.239, 9.967, -13.621], [4.532, 12.298, -13.507], [1.317, 1.62, -13.512], [1.991, 7.131, -13.091], [4.888, 8.102, -13.039], [7.088, 4.043, -12.717], [7.763, 7.242, -12.096], [4.262, 4.952, -11.657], [1.087, 4.234, -11.358], [1.982, 9.895, -11.337], [6.953, 1.419, -11.243], [6.827, 12.045, -11.154], [2.224, 13.287, -10.869], [2.054, 7.172, -10.299], [4.43, 2.182, -9.663], [4.48, 11.278, -9.506], [0.064, 11.209, -9.369], [0.156, 2.114, -9.387], [4.613, 6.748, -9.156], [8.567, 6.66, -9.05], [-0.011, -0.036, -7.773], [8.942, 4.315, -7.775], [8.939, 9.009, -7.771], [4.497, 13.4, -7.866], [4.459, 4.383, -7.846], [4.479, 9.145, -7.816], [6.702, 0.0, -6.376], [6.702, 4.468, -6.376], [6.702, 8.936, -6.376], [2.234, 13.403, -6.376], [2.234, 4.468, -6.376], [2.234, 8.936, -6.376], [6.702, 11.169, -4.653], [6.702, 2.234, -4.653], [6.702, 6.702, -4.653], [2.234, 11.169, -4.653], [2.234, 2.234, -4.653], [2.234, 6.702, -4.653], [0.0, 11.169, -2.929], [8.936, 2.234, -2.929], [0.0, 6.702, -2.929], [4.468, 11.169, -2.929], [4.468, 2.234, -2.929], [4.468, 6.702, -2.929], [0.0, 0.0, -1.464], [8.936, 4.468, -1.464], [8.936, 8.936, -1.464], [4.468, 13.403, -1.464], [4.468, 4.468, -1.464], [4.468, 8.936, -1.464], [6.702, 0.0, 0.0], [6.702, 4.468, 0.0], [6.702, 8.936, 0.0], [2.234, 13.403, 0.0], [2.234, 4.468, 0.0], [2.234, 8.936, 0.0], [6.702, 11.169, 1.724], [6.702, 2.234, 1.724], [6.702, 6.702, 1.724], [2.234, 11.169, 1.724], [2.234, 2.234, 1.724], [2.234, 6.702, 1.724], [0.0, 11.169, 3.447], [8.936, 2.234, 3.447], [0.0, 6.702, 3.447], [4.468, 11.169, 3.447], [4.468, 2.234, 3.447], [4.468, 6.702, 3.447], [0.0, 0.0, 4.912], [8.936, 4.468, 4.912], [8.936, 8.936, 4.912], [4.468, 13.403, 4.912], [4.468, 4.468, 4.912], [4.468, 8.936, 4.912], [6.702, 0.0, 6.376], [6.702, 4.468, 6.376], [6.702, 8.936, 6.376], [2.234, 13.403, 6.376], [2.234, 4.468, 6.376], [2.234, 8.936, 6.376], [6.596, 11.175, 8.071], [6.972, 2.235, 8.021], [6.749, 6.704, 8.061], [2.14, 11.188, 8.053], [2.184, 2.24, 8.038], [2.18, 6.675, 8.102], [4.576, 2.203, 9.47], [0.096, 2.278, 9.964], [4.505, 6.63, 9.901], [4.342, 11.186, 9.968], [8.86, 11.134, 9.991], [8.882, 6.465, 10.059], [0.847, 8.785, 11.025], [3.285, 8.823, 10.898], [5.408, 0.283, 10.988], [5.165, 4.147, 11.167], [7.636, 4.082, 11.341], [7.816, 0.259, 11.049], [2.995, 3.654, 12.552], [6.581, 6.822, 12.518], [6.571, 11.273, 12.551], [2.042, 11.204, 12.784], [2.109, 6.677, 13.398], [4.408, 9.083, 13.426], [4.289, 13.388, 13.636], [8.588, 9.013, 13.744], [8.672, 0.055, 13.76], [6.018, 2.823, 14.218], [8.646, 4.667, 14.102], [4.807, 5.734, 14.904], [1.912, 2.12, 15.057], [4.972, 11.026, 15.193], [1.639, 9.63, 15.355], [6.867, 9.151, 16.181], [2.826, 11.351, 16.56], [8.256, 1.081, 16.358], [4.279, 3.123, 16.764], [1.341, 5.82, 16.484], [-0.145, 3.502, 16.649], [8.596, 11.482, 16.496], [3.86, 8.459, 16.654], [7.251, 6.08, 16.868], [5.03, 0.202, 16.844], [0.423, 8.209, 16.917], [6.638, 2.7, 17.319], [3.729, 5.496, 17.307], [1.73, 0.112, 17.318], [5.463, 10.785, 17.518], [2.028, 3.78, 17.72], [5.051, 6.953, 18.909], [6.83, 12.387, 18.887], [8.656, 4.393, 18.92], [1.598, 9.864, 18.423], [3.152, 1.787, 18.687], [5.169, 4.022, 19.562], [7.233, 9.307, 19.35], [8.824, 1.462, 19.226], [1.733, 6.702, 19.339], [3.434, 12.113, 19.474], [7.325, 6.273, 19.852], [0.281, 11.808, 19.506], [1.9, 3.604, 20.086], [3.908, 9.116, 19.558], [5.588, 1.09, 19.636], [3.115, 4.931, 21.708], [4.943, 10.338, 21.477], [6.715, 2.275, 21.563], [8.489, 7.621, 21.565], [1.274, 12.984, 21.516], [3.415, 1.838, 21.996], [5.154, 7.313, 21.925], [6.991, 12.687, 21.855], [8.724, 4.62, 22.057], [1.613, 9.946, 21.747], [5.425, 4.207, 22.547], [7.216, 9.637, 22.361], [9.062, 1.618, 22.372], [1.83, 6.921, 22.427], [3.584, 12.26, 22.44]]}, "structure_relaxed_in_r2scan": {"lattice_angstrom": [[8.936, 0.0, 0.0], [0.0, 13.403, 0.0], [2.523, 3.623, 41.778]], "species": ["Cu", "Cu", "Cu", "Cu", "Cu", "La", "La", "La", "La", "La", "Cu", "Cu", "Cu", "Cu", "Cu", "Cu", "Cu", "Cu", "Cu", "Te", "Cu", "La", "La", "La", "La", "Te", "Te", "Te", "Cd", "Te", "Te", "La", "La", "Cd", "Cd", "Cd", "Cd", "La", "Cd", "Te", "Te", "Te", "Te", "Te", "Te", "Zn", "Zn", "Zn", "Zn", "Zn", "Zn", "Te", "Te", "Te", "Te", "Te", "Te", "Cd", "Cd", "Cd", "Cd", "Cd", "Cd", "Te", "Te", "Te", "Te", "Te", "Te", "Zn", "Zn", "Zn", "Zn", "Zn", "Zn", "Te", "Te", "Te", "Te", "Te", "Te", "Cd", "Cd", "Cd", "Cd", "Cd", "Cd", "Te", "Te", "Te", "Te", "Te", "Te", "Zn", "Zn", "Zn", "Zn", "Zn", "Zn", "Te", "Te", "Te", "Te", "Te", "Te", "Cd", "Cd", "Cd", "Cd", "Cd", "Cd", "Te", "Te", "Te", "Te", "Te", "Te", "Zn", "Zn", "Zn", "Zn", "Zn", "Zn", "Te", "La", "La", "La", "La", "Te", "Te", "Te", "Te", "La", "Te", "Te", "La", "Cu", "Cu", "Cu", "Cu", "Cu", "Cu", "Cu", "Cu", "La", "La", "La", "La", "Cu", "Cu", "Cu", "Cu", "Cu", "Cu", "Cu", "Cu", "Cu", "Cu", "Cu", "La", "La", "La", "La", "La", "Cu", "Cu", "Cu", "Cu", "Cu", "Cu", "Cu", "Cu", "Cu", "Cu", "La", "La", "La", "La", "La", "Cu", "Cu", "Cu", "Cu", "Cu"], "cartesian_positions_angstrom": [[5.948, 7.251, -17.726], [0.511, 4.565, -17.669], [2.351, 9.828, -17.644], [4.171, 1.86, -17.645], [7.725, 12.629, -17.585], [2.545, 6.871, -17.27], [6.207, 4.295, -17.123], [0.8, 1.463, -17.032], [4.432, 12.122, -17.142], [7.891, 9.572, -17.131], [2.798, 3.763, -16.906], [4.683, 9.107, -16.768], [1.079, 11.846, -16.764], [8.19, 6.558, -16.827], [6.504, 1.271, -16.648], [6.432, 7.616, -15.309], [2.182, 12.977, -14.96], [0.182, 7.668, -14.909], [7.163, 2.452, -14.392], [3.892, 5.029, -14.814], [5.761, 10.101, -14.808], [0.638, 4.684, -14.746], [4.226, 1.851, -14.772], [2.514, 10.0, -14.686], [7.59, 12.94, -14.469], [8.292, 10.005, -13.811], [4.419, 12.32, -13.51], [1.126, 1.519, -13.544], [2.07, 7.104, -13.146], [4.931, 8.164, -13.022], [7.393, 4.474, -12.511], [7.839, 7.546, -11.984], [4.412, 4.941, -11.691], [1.306, 4.104, -11.288], [2.031, 9.954, -11.43], [6.532, 1.459, -11.883], [6.951, 12.113, -11.209], [2.264, 13.274, -10.902], [2.076, 7.194, -10.397], [4.452, 2.192, -9.61], [4.525, 11.263, -9.484], [0.101, 11.157, -9.328], [-0.032, 2.047, -9.465], [4.606, 6.745, -9.159], [8.639, 6.605, -9.02], [-0.014, -0.03, -7.82], [8.949, 4.169, -7.836], [8.945, 8.948, -7.797], [4.511, 13.393, -7.888], [4.455, 4.377, -7.865], [4.466, 9.145, -7.836], [6.702, 0.0, -6.376], [6.702, 4.468, -6.376], [6.702, 8.936, -6.376], [2.234, 13.403, -6.376], [2.234, 4.468, -6.376], [2.234, 8.936, -6.376], [6.702, 11.169, -4.653], [6.702, 2.234, -4.653], [6.702, 6.702, -4.653], [2.234, 11.169, -4.653], [2.234, 2.234, -4.653], [2.234, 6.702, -4.653], [0.0, 11.169, -2.929], [8.936, 2.234, -2.929], [0.0, 6.702, -2.929], [4.468, 11.169, -2.929], [4.468, 2.234, -2.929], [4.468, 6.702, -2.929], [0.0, 0.0, -1.464], [8.936, 4.468, -1.464], [8.936, 8.936, -1.464], [4.468, 13.403, -1.464], [4.468, 4.468, -1.464], [4.468, 8.936, -1.464], [6.702, 0.0, 0.0], [6.702, 4.468, 0.0], [6.702, 8.936, 0.0], [2.234, 13.403, 0.0], [2.234, 4.468, 0.0], [2.234, 8.936, 0.0], [6.702, 11.169, 1.724], [6.702, 2.234, 1.724], [6.702, 6.702, 1.724], [2.234, 11.169, 1.724], [2.234, 2.234, 1.724], [2.234, 6.702, 1.724], [0.0, 11.169, 3.447], [8.936, 2.234, 3.447], [0.0, 6.702, 3.447], [4.468, 11.169, 3.447], [4.468, 2.234, 3.447], [4.468, 6.702, 3.447], [0.0, 0.0, 4.912], [8.936, 4.468, 4.912], [8.936, 8.936, 4.912], [4.468, 13.403, 4.912], [4.468, 4.468, 4.912], [4.468, 8.936, 4.912], [6.702, 0.0, 6.376], [6.702, 4.468, 6.376], [6.702, 8.936, 6.376], [2.234, 13.403, 6.376], [2.234, 4.468, 6.376], [2.234, 8.936, 6.376], [6.679, 11.144, 8.097], [6.944, 2.222, 7.982], [6.722, 6.724, 8.115], [2.193, 11.207, 8.108], [2.18, 2.23, 8.077], [2.184, 6.661, 8.168], [4.597, 2.281, 9.44], [0.004, 2.368, 9.894], [4.497, 6.773, 9.922], [4.46, 11.296, 9.864], [8.884, 11.331, 9.875], [8.857, 6.659, 10.076], [0.893, 9.13, 11.027], [3.337, 9.089, 10.879], [5.426, 0.329, 10.893], [5.041, 4.204, 11.247], [7.577, 4.204, 11.276], [7.874, 0.28, 11.036], [2.585, 3.926, 12.075], [6.605, 6.878, 12.672], [6.524, 11.557, 12.839], [2.301, 11.422, 13.832], [2.144, 6.86, 13.024], [4.5, 9.115, 13.419], [4.295, 13.908, 13.41], [8.694, 9.189, 13.572], [8.806, 0.28, 13.719], [6.482, 2.717, 14.451], [8.728, 5.013, 14.254], [4.61, 5.464, 14.787], [2.093, 2.542, 14.913], [5.316, 10.755, 15.464], [1.25, 9.299, 15.744], [6.85, 9.052, 16.55], [2.771, 11.142, 16.658], [8.473, 1.134, 16.318], [4.377, 3.06, 16.799], [1.228, 5.834, 16.62], [-0.168, 3.515, 16.689], [8.478, 11.58, 16.631], [3.765, 8.284, 16.61], [7.027, 5.971, 16.988], [4.922, 0.022, 16.65], [0.147, 8.02, 17.367], [6.684, 2.472, 17.405], [3.732, 5.42, 17.343], [1.818, 0.109, 17.028], [5.174, 10.634, 17.834], [2.024, 3.758, 17.744], [5.014, 6.945, 18.974], [6.682, 12.297, 18.939], [8.689, 4.343, 18.947], [1.517, 9.798, 18.484], [3.127, 1.739, 18.585], [5.171, 3.97, 19.609], [7.179, 9.235, 19.492], [8.856, 1.343, 19.218], [1.786, 6.529, 19.487], [3.27, 12.16, 19.553], [7.358, 6.224, 19.898], [0.134, 11.682, 19.63], [1.923, 3.48, 20.099], [3.852, 9.114, 19.539], [5.531, 1.037, 19.525], [3.071, 4.764, 21.817], [4.9, 10.258, 21.504], [6.674, 2.145, 21.54], [8.48, 7.503, 21.684], [1.198, 12.863, 21.588], [3.4, 1.706, 22.003], [5.138, 7.214, 21.974], [6.938, 12.582, 21.88], [8.695, 4.465, 22.067], [1.587, 9.817, 21.788], [5.388, 4.076, 22.585], [7.178, 9.517, 22.473], [9.003, 1.49, 22.414], [1.784, 6.744, 22.557], [3.51, 12.133, 22.509]]}}, {"contact_face": "(10-12)", "contact_strains_percent": [6.5, 3.9], "area_angstrom2": 79.8, "formula": "Cd16Cu28La19Te36Zn16", "electron_barrier_eV": 0.29, "hole_barrier_eV": 1.19, "interface_energy_J_per_m2": -1.02, "rough_electron_barriers_at_the_semiconductors_upper_and_lower_faces_from_the_field_in_its_middle_eV": [0.08, 0.5], "depth_of_the_deepest_atom_whose_bonding_differs_from_the_bulks_angstrom": 4.9, "k_mesh": [4, 4, 1], "largest_force_eV_per_angstrom": 0.073, "relaxation_settled": true, "thickest_mixed_layer_angstrom": 2.3, "contact_atoms": 47, "contact_atoms_over_3.6_angstrom_from_the_semiconductors": 24, "structure_from_the_learned_potential": {"lattice_angstrom": [[8.936, 0.0, 0.0], [0.0, 8.936, 0.0], [-1.195, -2.302, 39.519]], "species": ["La", "La", "Cu", "Cu", "Cu", "Cu", "La", "La", "Cu", "Cu", "Cu", "Cu", "La", "La", "Te", "Te", "Te", "Te", "La", "La", "Cd", "Cd", "Cd", "Cd", "Te", "Te", "Te", "Te", "Zn", "Zn", "Zn", "Zn", "Te", "Te", "Te", "Te", "Cd", "Cd", "Cd", "Cd", "Te", "Te", "Te", "Te", "Zn", "Zn", "Zn", "Zn", "Te", "Te", "Te", "Te", "Cd", "Cd", "Cd", "Cd", "Te", "Te", "Te", "Te", "Zn", "Zn", "Zn", "Zn", "Te", "Te", "Te", "Te", "Cd", "Cd", "Cd", "Cd", "Te", "Te", "Te", "Te", "Zn", "Zn", "Zn", "Te", "Te", "Te", "Te", "La", "La", "La", "La", "Cu", "Cu", "Zn", "Cu", "La", "Cu", "Cu", "Cu", "Cu", "Cu", "La", "La", "Cu", "Cu", "Cu", "Cu", "La", "La", "Cu", "Cu", "Cu", "Cu", "La", "La", "Cu", "Cu", "Cu", "Cu"], "cartesian_positions_angstrom": [[6.516, 2.27, -17.9], [6.677, 6.715, -17.806], [0.341, 6.731, -16.779], [0.355, 2.258, -16.748], [8.082, 0.04, -16.112], [8.082, 4.483, -16.112], [2.325, 4.539, -15.918], [2.33, -0.023, -15.894], [4.238, 6.731, -16.729], [4.341, 2.255, -16.253], [5.464, -0.01, -16.002], [5.454, 4.524, -15.986], [6.692, 2.249, -14.156], [6.668, 6.726, -14.152], [0.178, 4.481, -13.449], [4.283, 4.481, -13.336], [0.19, 0.009, -13.397], [4.26, 0.004, -13.28], [2.212, 2.268, -12.021], [2.211, 6.681, -11.981], [6.713, 0.056, -11.208], [6.701, 3.132, -10.84], [6.704, 5.998, -10.852], [2.234, 4.452, -9.731], [4.335, 2.196, -9.391], [0.128, 2.191, -9.382], [4.316, 6.74, -9.359], [0.143, 6.742, -9.352], [0.02, 0.007, -7.826], [-0.037, 4.46, -7.846], [4.452, 0.008, -7.834], [4.511, 4.462, -7.853], [6.702, 8.936, -6.376], [6.702, 4.468, -6.376], [2.234, 0.0, -6.376], [2.234, 4.468, -6.376], [6.702, 6.702, -4.653], [6.702, 2.234, -4.653], [2.234, 6.702, -4.653], [2.234, 2.234, -4.653], [8.936, 6.702, -2.929], [0.0, 2.234, -2.929], [4.468, 6.702, -2.929], [4.468, 2.234, -2.929], [0.0, 0.0, -1.464], [0.0, 4.468, -1.464], [4.468, 0.0, -1.464], [4.468, 4.468, -1.464], [6.702, 8.936, 0.0], [6.702, 4.468, 0.0], [2.234, 0.0, 0.0], [2.234, 4.468, 0.0], [6.702, 6.702, 1.724], [6.702, 2.234, 1.724], [2.234, 6.702, 1.724], [2.234, 2.234, 1.724], [8.936, 6.702, 3.447], [0.0, 2.234, 3.447], [4.468, 6.702, 3.447], [4.468, 2.234, 3.447], [0.0, 0.0, 4.912], [0.0, 4.468, 4.912], [4.468, 0.0, 4.912], [4.468, 4.468, 4.912], [6.702, 8.936, 6.376], [6.702, 4.468, 6.376], [2.234, 0.0, 6.376], [2.234, 4.468, 6.376], [6.542, 6.705, 8.083], [6.535, 2.232, 8.086], [2.422, 6.71, 8.053], [2.419, 2.225, 8.056], [0.034, 6.702, 9.674], [0.029, 2.216, 9.678], [4.454, 6.509, 9.951], [4.451, 2.406, 9.962], [4.377, 8.923, 10.767], [0.097, 4.463, 11.006], [-0.006, 8.927, 11.048], [6.651, 4.471, 12.37], [6.554, 8.926, 12.668], [2.352, 8.93, 12.692], [2.206, 4.465, 12.857], [8.834, 2.197, 13.342], [8.84, 6.737, 13.358], [4.532, 2.322, 13.817], [4.529, 6.618, 13.849], [6.928, 4.446, 14.923], [7.434, 8.888, 15.356], [2.768, 0.013, 15.594], [0.624, 1.179, 16.013], [1.438, 4.431, 16.085], [0.684, 7.671, 16.04], [4.636, 4.454, 16.099], [5.08, 8.896, 16.382], [3.498, 6.71, 16.756], [3.564, 2.19, 16.776], [6.866, 2.391, 17.07], [6.87, 6.477, 17.084], [1.156, 6.567, 18.103], [1.158, 2.289, 18.062], [-0.226, 8.896, 18.043], [0.036, 4.428, 18.851], [3.199, 4.435, 19.034], [2.912, 8.903, 18.808], [6.203, 8.903, 18.75], [6.443, 4.436, 19.123], [5.1, 2.165, 19.486], [5.11, 6.703, 19.514], [8.326, 6.829, 20.466], [8.331, 2.023, 20.443], [2.997, 2.189, 21.231], [2.99, 6.677, 21.235], [1.182, 4.429, 21.266], [1.482, 8.892, 21.544]]}, "structure_relaxed_in_r2scan": {"lattice_angstrom": [[8.936, 0.0, 0.0], [0.0, 8.936, 0.0], [-1.147, -2.3, 39.702]], "species": ["La", "La", "Cu", "Cu", "Cu", "Cu", "La", "La", "Cu", "Cu", "Cu", "Cu", "La", "La", "Te", "Te", "Te", "Te", "La", "La", "Cd", "Cd", "Cd", "Cd", "Te", "Te", "Te", "Te", "Zn", "Zn", "Zn", "Zn", "Te", "Te", "Te", "Te", "Cd", "Cd", "Cd", "Cd", "Te", "Te", "Te", "Te", "Zn", "Zn", "Zn", "Zn", "Te", "Te", "Te", "Te", "Cd", "Cd", "Cd", "Cd", "Te", "Te", "Te", "Te", "Zn", "Zn", "Zn", "Zn", "Te", "Te", "Te", "Te", "Cd", "Cd", "Cd", "Cd", "Te", "Te", "Te", "Te", "Zn", "Zn", "Zn", "Te", "Te", "Te", "Te", "La", "La", "La", "La", "Cu", "Cu", "Zn", "Cu", "La", "Cu", "Cu", "Cu", "Cu", "Cu", "La", "La", "Cu", "Cu", "Cu", "Cu", "La", "La", "Cu", "Cu", "Cu", "Cu", "La", "La", "Cu", "Cu", "Cu", "Cu"], "cartesian_positions_angstrom": [[6.491, 2.283, -17.999], [6.682, 6.686, -17.876], [0.374, 6.718, -16.821], [0.367, 2.253, -16.84], [8.094, 0.034, -16.246], [8.089, 4.467, -16.228], [2.348, 4.521, -15.959], [2.37, -0.016, -15.956], [4.242, 6.721, -16.798], [4.346, 2.251, -16.322], [5.484, -0.016, -16.192], [5.458, 4.525, -16.133], [6.678, 2.253, -14.239], [6.666, 6.708, -14.246], [0.163, 4.471, -13.512], [4.28, 4.487, -13.357], [0.188, 0.014, -13.497], [4.242, -0.005, -13.304], [2.214, 2.279, -12.022], [2.192, 6.672, -11.988], [6.741, 0.059, -11.28], [6.712, 3.054, -11.025], [6.711, 6.016, -11.022], [2.237, 4.457, -9.777], [4.366, 2.215, -9.372], [0.105, 2.206, -9.362], [4.355, 6.715, -9.359], [0.107, 6.716, -9.338], [0.014, 0.001, -7.843], [-0.043, 4.454, -7.844], [4.45, -0.0, -7.86], [4.514, 4.462, -7.855], [6.702, 8.936, -6.376], [6.702, 4.468, -6.376], [2.234, 0.0, -6.376], [2.234, 4.468, -6.376], [6.702, 6.702, -4.653], [6.702, 2.234, -4.653], [2.234, 6.702, -4.653], [2.234, 2.234, -4.653], [8.936, 6.702, -2.929], [0.0, 2.234, -2.929], [4.468, 6.702, -2.929], [4.468, 2.234, -2.929], [0.0, 0.0, -1.464], [0.0, 4.468, -1.464], [4.468, 0.0, -1.464], [4.468, 4.468, -1.464], [6.702, 8.936, 0.0], [6.702, 4.468, 0.0], [2.234, 0.0, 0.0], [2.234, 4.468, 0.0], [6.702, 6.702, 1.724], [6.702, 2.234, 1.724], [2.234, 6.702, 1.724], [2.234, 2.234, 1.724], [8.936, 6.702, 3.447], [0.0, 2.234, 3.447], [4.468, 6.702, 3.447], [4.468, 2.234, 3.447], [0.0, 0.0, 4.912], [0.0, 4.468, 4.912], [4.468, 0.0, 4.912], [4.468, 4.468, 4.912], [6.702, 8.936, 6.376], [6.702, 4.468, 6.376], [2.234, 0.0, 6.376], [2.234, 4.468, 6.376], [6.551, 6.704, 8.087], [6.551, 2.232, 8.086], [2.44, 6.712, 8.065], [2.44, 2.224, 8.066], [0.041, 6.71, 9.621], [0.04, 2.227, 9.622], [4.481, 6.529, 9.949], [4.483, 2.41, 9.951], [4.397, 8.936, 10.794], [0.054, 4.47, 10.954], [-0.056, 8.935, 11.092], [6.686, 4.486, 12.422], [6.431, 8.946, 13.006], [2.492, 8.946, 12.794], [2.157, 4.477, 12.84], [8.9, 2.073, 13.272], [8.904, 6.871, 13.288], [4.484, 2.363, 13.922], [4.484, 6.609, 13.944], [6.907, 4.444, 14.974], [7.446, 8.868, 15.526], [2.749, 0.03, 15.608], [0.605, 1.203, 16.015], [1.305, 4.422, 16.073], [0.67, 7.662, 16.033], [4.555, 4.464, 16.161], [5.03, 8.9, 16.46], [3.299, 6.71, 16.708], [3.403, 2.202, 16.766], [6.789, 2.43, 17.151], [6.787, 6.42, 17.176], [1.096, 6.56, 18.077], [1.123, 2.282, 18.054], [-0.274, 8.892, 18.012], [0.018, 4.42, 18.893], [3.179, 4.443, 19.126], [2.949, 8.887, 18.885], [6.235, 8.893, 18.819], [6.465, 4.421, 19.237], [5.156, 2.157, 19.606], [5.185, 6.691, 19.677], [8.446, 6.834, 20.526], [8.466, 2.009, 20.502], [2.986, 2.175, 21.327], [2.993, 6.671, 21.31], [1.233, 4.427, 21.412], [1.544, 8.891, 21.656]]}}], "notes_on_the_results": {"notes": ["in cells 1 and 2 the two interfaces together are rich in the semiconductor's anions, as the search could choose among a face's endings and add atoms; a real contact with fewer to draw on could have another barrier", "at electron barriers under 0.16 eV the Fermi level is inside r²SCAN's own conduction band, whose electrons may hold the barrier up", "in all of its cells the two crystals have mixed, so the interface isn't abrupt: the barrier there is that of the mixed layer found, and not of the contact's own crystal and face, and the interface energy includes the heat of that reaction, as far as this thin cell and short search let it go", "the search could add or remove atoms at the chemical potentials given, as if from a reservoir, and the interface energy includes what that gained; had the two crystals been their only source, with pure elements left over or the alloy's proportions shifted, the same cells would give −0.59 J/m², or less if those elements reacted in turn", "along (001) this ordered alloy is a stack of pure planes, and the search tried only three of each face's four endings, so which parent compound's layer meets the contact, and a surplus of up to a plane, may come from that limit or from only a slight preference"]}, "run_times": ["structure search with the learned potential PET-MAD, 2 runs (115 to 184 atoms): 596 to 615 s each on 16 vCPUs (AMD EPYC, Intel Xeon).", "r²SCAN relaxation in our DFT code (184 atoms): 1,190 s on 60 vCPUs (AMD EPYC).", "r²SCAN single point in our DFT code (184 atoms): 1,577 s on 60 vCPUs (AMD EPYC).", "r²SCAN relaxation in our DFT code (115 atoms): 237 s on 16 vCPUs (AMD EPYC).", "r²SCAN single point in our DFT code (115 atoms): 348 s on 16 vCPUs (AMD EPYC)."]}